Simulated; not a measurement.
{"series": "Capture at the levels of Al_Zr–Y_Zr in Hf₀.₅Zr₀.₅O₂ in hafnia's polar orthorhombic form, with Hf and Zr in alternate (001) planes", "what_changes": "the charge", "about": "These values are gathered from the members' own records, and the series may have further members that aren't given here. A pair of members is compared in the methods that have both. The methods disagree on it if two put it in opposite orders, each by more than any stated margin, and it's otherwise too close to tell if one is within that margin. Signs are counted likewise. A percentage is null where the mean size is within the margin. Agreement between methods doesn't show that they're right.", "quantities": [{"quantity": "the level above the valence band, in eV", "methods_and_checks": ["DFT, in supercells of 120 to 224 sites, with the screened hybrid HSE06, r²SCAN with 1/ε∞ of exact exchange (DD-r²SCAN), the middle-range hybrid HISS and plain r²SCAN. Each has its own band edges and its own curves, along the line between the two charges' minima. A small v is a vacancy. HSE06's levels passed their lab check, missing 55 measured ones, mostly in Si, Ge and GaN, by 0.13 eV on average (10% of the gap), while HISS's and r²SCAN's failed it. HSE06's differences within a host missed by 0.14 eV, nearly their own mean size, its only three in oxides were about 0.4 eV too shallow, and no gate oxide or silicon nitride was checked."], "members": [{"member": "(+1/0)", "note": "Its own record has further notes. It's outside the gap in r²SCAN. The search for starts, in HSE06 or r²SCAN, met a state well under its own lowest Al_Zr–Y_Zr(+1), at this charge or another, in which the host had rearranged further or another defect had formed. That state wasn't taken as a start.", "HSE06": 0.53, "DD-r²SCAN": 0.94, "HISS": 1.05, "r²SCAN": -0.06}, {"member": "(0/-1)", "note": "-1 is never the stable charge. Its own record has further notes.", "HSE06": 1.67, "DD-r²SCAN": 1.78, "HISS": 2.19, "r²SCAN": 0.59}, {"member": "(-1/-2)", "note": "-1 is never the stable charge. Its own record has further notes.", "HSE06": 1.28, "DD-r²SCAN": 1.71, "HISS": 1.85, "r²SCAN": 0.61}], "agreement": {"margin": 0.03, "all methods": {"on_each_pair's_order": {"disagree": 0}}, "DD-r²SCAN against HSE06": {"on_each_member's_sign": {"agree": 3, "disagree": 0}, "on_each_pair's_order": {"agree": 3, "disagree": 0}, "mean_difference": 0.317, "mean_absolute_difference_as_percent_of_the_mean_size": 27.3, "mean_absolute_difference_in_changes_between_members_as_percent_of_their_mean_size": 28.1}, "HISS against HSE06": {"on_each_member's_sign": {"agree": 3, "disagree": 0}, "on_each_pair's_order": {"agree": 3, "disagree": 0}, "mean_difference": 0.537, "mean_absolute_difference_as_percent_of_the_mean_size": 46.3, "mean_absolute_difference_in_changes_between_members_as_percent_of_their_mean_size": 4.4}, "r²SCAN against HSE06": {"on_each_pair's_order": {"disagree": 0}, "mean_difference": -0.78, "mean_absolute_difference_as_percent_of_the_mean_size": 67.2, "mean_absolute_difference_in_changes_between_members_as_percent_of_their_mean_size": 43.0}}}, {"quantity": "the mean of the two charges' relaxation energies, in eV", "methods_and_checks": ["DFT, in supercells of 120 to 224 sites, with the screened hybrid HSE06, r²SCAN with 1/ε∞ of exact exchange (DD-r²SCAN), the middle-range hybrid HISS and plain r²SCAN. Each has its own band edges and its own curves, along the line between the two charges' minima. A small v is a vacancy. These missed their lab check: 20 in HSE06, mostly in GaN, were too large by 0.17 eV on average (53% of their mean), as an offset and not a factor, though changes within a host were good to 28%."], "members": [{"member": "(+1/0)", "note": "Its own record has further notes. HSE06's, DD-r²SCAN's and r²SCAN's rest on an extended curve.", "HSE06": 1.13, "DD-r²SCAN": 1.24, "HISS": 1.38}, {"member": "(0/-1)", "note": "-1 is never the stable charge. Its own record has further notes. HSE06's, HISS's and r²SCAN's rest on an extended curve. In r²SCAN the relaxation energy of Al_Zr–Y_Zr(0) is from a calculated point that the curves leave out, where the carrier has partly spread.", "HSE06": 3.42, "DD-r²SCAN": 3.52, "HISS": 4.21}, {"member": "(-1/-2)", "note": "-1 is never the stable charge. Its own record has further notes. r²SCAN's rests on an extended curve.", "HSE06": 1.41, "DD-r²SCAN": 1.46, "HISS": 1.58, "r²SCAN": 1.21}]}, {"quantity": "the classical barrier to capturing an electron, in eV, where the level is in the gap and the curves give one under 2.5", "methods_and_checks": ["DFT, in supercells of 120 to 224 sites, with the screened hybrid HSE06, r²SCAN with 1/ε∞ of exact exchange (DD-r²SCAN), the middle-range hybrid HISS and plain r²SCAN. Each has its own band edges and its own curves, along the line between the two charges' minima. A small v is a vacancy. These missed their lab check: half of 16 in HSE06 were 0.12 to 2.3 eV where the measured activation energy is under 0.09, so a high one doesn't show that the real capture is slow."], "members": [{"member": "(+1/0)", "note": "Its own record has further notes. HSE06's is over 2.5."}, {"member": "(0/-1)", "note": "-1 is never the stable charge. Its own record has further notes. HSE06's, DD-r²SCAN's, HISS's and r²SCAN's rest on an extended curve.", "HSE06": 0.01, "DD-r²SCAN": 0.0, "HISS": 0.02, "r²SCAN": 0.0}, {"member": "(-1/-2)", "note": "-1 is never the stable charge. Its own record has further notes."}]}, {"quantity": "the classical barrier to capturing a hole, in eV, where the level is in the gap and the curves give one under 2.5", "methods_and_checks": ["DFT, in supercells of 120 to 224 sites, with the screened hybrid HSE06, r²SCAN with 1/ε∞ of exact exchange (DD-r²SCAN), the middle-range hybrid HISS and plain r²SCAN. Each has its own band edges and its own curves, along the line between the two charges' minima. A small v is a vacancy. These missed their lab check: half of 16 in HSE06 were 0.12 to 2.3 eV where the measured activation energy is under 0.09, so a high one doesn't show that the real capture is slow."], "members": [{"member": "(+1/0)", "note": "Its own record has further notes. HSE06's and DD-r²SCAN's rest on an extended curve.", "HSE06": 0.07, "DD-r²SCAN": 0.01, "HISS": 0.02}, {"member": "(0/-1)", "note": "-1 is never the stable charge. Its own record has further notes."}, {"member": "(-1/-2)", "note": "-1 is never the stable charge. Its own record has further notes. DD-r²SCAN's, HISS's and r²SCAN's rest on an extended curve.", "HSE06": 0.0, "DD-r²SCAN": 0.03, "HISS": 0.02, "r²SCAN": 0.05}]}]}